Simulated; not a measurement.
{"formula": "InIBr", "space_group": "C2", "property": "relaxed structure and formation energy", "method": {"name": "r²SCAN+rVV10", "program": "dft", "known_error": "On compounds with a large volume per atom in our tests, it missed measured formation enthalpies by 0.06 eV per atom and volumes by 1.7% on average. Its competing phases and elements may have used any of our builds. Put on one zero, their energies agreed within 0.13 meV per atom in nine of ten, but about one magnetic run in fifty ended in another state."}, "notes": ["A learned potential took the relaxation's first steps, and DFT finished it. No distortion of lower symmetry was looked for, except any that an order of spins or orbitals brings, so the crystal may be unstable against one.", "The values with spin–orbit coupling rest on a further run, with no atom moved. All the others leave it out.", "The hull is built from a list of measured and predicted phases of these elements, in the same method. Most of those were relaxed by a learned potential and then loosely by DFT, which in a few left the potential's cell as it was.", "A label such as In1 counts that element's sites, in the structure's order.", "The formation energy is relative to fcc In, solid I₂ and solid Br₂.", "Our list of phases has no other structure of this formula, so none was compared.", "The gap of a halide in r²SCAN+rVV10 is typically 25 to 35% too narrow, by our tests."], "structure": {"cell": {"a": 10.109, "b": 8.607, "c": 7.113, "beta": 129.55}, "sites": [["In", "2a", 0, 0, 0], ["In", "2a", 0, 0.494, 0], ["I", "4c", 0.1855, 0.3218, 0.4153], ["Br", "4c", 0.1878, 0.6728, 0.9735]], "relaxed_in": "r²SCAN+rVV10", "before_relaxation": {"source": "a calculated one from the Alexandria database", "space_group": "C2", "cell": {"a": 10.491, "b": 8.916, "c": 7.615, "beta": 131.73}, "sites": [["In", "2a", 0, 0, 0], ["In", "2a", 0, 0.4894, 0], ["I", "4c", 0.1924, 0.3147, 0.3983], ["Br", "4c", 0.1921, 0.664, 0.9954]]}}, "values": {"formation_energy_eV_per_atom": -0.721, "energy_above_hull_meV_per_atom": 41, "cohesive_energy_eV_per_atom": 2.58, "band_gap_eV": 2.26, "gap_is_direct": false, "least_direct_gap_eV": 2.67, "density_g_per_cm3": 4.48, "volume_Å3_per_atom": 39.77, "magnetic_order": "none", "formation_energy_with_spin_orbit_eV_per_atom": -0.712, "band_gap_with_spin_orbit_eV": 2.21, "least_direct_gap_with_spin_orbit_eV": 2.6, "dimensions_of_bonding": 3, "is_polar": true, "nearest_neighbours_Å": {"In–Br": 2.54, "In–I": 2.72}, "neighbours": {"In1": "4 Br (2 at 3.38 and 2 at 3.47 Å) and 4 I at 3.59 Å", "In2": "2 Br at 2.54 Å and 2 I at 2.72 Å [InBr₂I₂ tetrahedron, angles 106 to 114°]", "I": "3 In (1 at 2.72 and 2 at 3.59 Å)", "Br": "3 In (1 at 2.54, 1 at 3.38 and 1 at 3.47 Å)"}, "lowest_mixture_of_other_formulas": [{"formula": "In2I3", "space_group": "P2_12_12_1", "share_of_atoms": 0.556, "formation_energy_eV_per_atom": -0.566, "structure_is_by_analogy": true}, {"formula": "InBr3", "space_group": "C2/m", "share_of_atoms": 0.444, "formation_energy_eV_per_atom": -1.007, "structure_is_from": "the Materials Project"}], "energy_above_that_mixture_meV_per_atom": 41}, "notes_on_the_results": {"notes": ["Through its 4 I and 4 Br, In1 shares edges with 2 In, and corners with 12 In. Through its 2 I and 2 Br, In2 shares edges with 2 In, and corners with 4 In (In–Br/I–In 116 to 121°).", "No moments survive from a start with parallel spins.", "The band gap is indirect, from the zone-boundary point k = (0, 1, 0) to a point near k = (0.71, 0.43, −0.32). The least direct gap lies at a point near k = (0.11, 1, −0.13). Here k is in the reciprocal axes of the conventional cell."]}, "run_times": {"relaxation_and_ground_state": ["The learned potential PET-MAD, first guess at the structure, which DFT may not use (6 atoms): 16 s on 4 vCPUs (AMD EPYC).", "r²SCAN+rVV10 single point, 2 runs (6 atoms): 5 s (3×3×3 k-mesh) and 11 s (36 k-points, spin-polarised) on 4 vCPUs (Intel Xeon 6975P-C).", "r²SCAN+rVV10 relaxation, 2 runs (6 atoms): 27 s (180 k-points, 4 steps) and 43 s (36 k-points, 11 steps) on 4 vCPUs.", "r²SCAN+rVV10 single point with band energies, 2 runs (6 atoms, 36 k-points): 7 s (bands at 107 k-points) and 7 s (bands at 39 k-points) on 16 vCPUs (AMD EPYC).", "r²SCAN+rVV10 single point with band energies (6 atoms, 36 k-points, bands at 55 k-points): 15 s on 4 vCPUs (Intel Xeon Platinum 8488C).", "r²SCAN+rVV10+SOC single point with band energies (6 atoms, 3×3×3 k-mesh, bands at 14 k-points): 13 s on 16 vCPUs (AMD EPYC).", "Together these used 15 vCPU-minutes."]}}